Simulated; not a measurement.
{"material": "amorphous P₀.₆Sc₀.₄O₂.₁ on GaN", "family": "amorphous insulators on GaN and silicon carbide", "design": {"channel": "GaN", "host": "P", "guest": "Sc", "share": 0.4, "nitrogen": 0}, "what": "one cell of amorphous P₀.₆Sc₀.₄O₂.₁", "formula": "Sc14O76P22", "method": "Quenched from the melt with the learned potential PET-MAD, which also gave the vibrations, and relaxed with its cell in r²SCAN (our DFT code). The gap with vibrations is from one snapshot, so its difference from the gap at rest is noisy. A gap is at Γ. It passes over one filled level for every 20 anions, and up to as many empty ones that are spread over fewer than ten atoms. The optical permittivity is from r²SCAN in VASP.", "check_against_measurements": {"summary": "Barriers for holes were compared with 18 photoemission values from three groups, mostly of simple oxides on GaN. A change of insulator within one group's values was 0.63 eV off, against 1.03 eV for predicting no change, but among the metal oxides alone it was hardly better than predicting no change. Barriers for electrons failed the same check (1.6 eV off, no better than no change), and oxynitrides, the interface's own dipole and the other properties are unchecked.", "properties": {"barrier for holes": {"bar": "missed, with an error in a change of 0.63 eV, where 0.5 was allowed and predicting no change gives 1.03", "least_change_taken_as_resolved": "0.65 eV"}}, "failed": {"barrier for electrons": "an error in a change of 1.63 eV, against a bar of 0.50 and 1.60 for predicting no change"}}, "known_limit": "Against 12 measured cases on GaN and SiC, ten of this method's conduction edges were within about 0.8 eV, as often high as low. MgO's was about 3 eV too low, and that of an oxide of Al and Ti 1.5 eV too high. So a change in the barrier for electrons between insulators was no better than predicting none.", "caveats": ["By our own rule, a cell is partly crystallised if its cations' strongest Bragg peak is over half a perfect crystal's. Glassy ones have 0.15 to 0.4 of it, and some lie between.", "The hybrid's gaps of these glasses can miss those of real films by about 2 eV either way. Silica's is 9.9 eV against a measured 8.9 (Afanas'ev and Stesmans, 2000), and MgO's barriers on GaN are 2.3 eV for holes and 0.1 for electrons, against a measured 1.2 and 2.8 (Supardan and colleagues, 2019)."], "quench_ps": 14.1, "partly_crystallised": false, "density_g_cm3": 2.04, "optical_permittivity_zz": 2.195, "gap_ev": {"r2scan": 4.898, "hse06": 6.27, "dielectric_dependent_pbe0": 9.363, "dielectric_dependent_pbe0_with_vibrations": 8.719}, "cations": {"P": {"anions_around": 3.909, "median_bond_angstrom": 1.523}, "Sc": {"anions_around": 5.5, "median_bond_angstrom": 2.089}}, "largest_force_left_ev_angstrom": 0.05, "structure_from_learned_potential": {"lattice_angstrom": [[12.776, 0.0, 0.0], [0.0, 12.776, 0.0], [0.0, 0.0, 12.776]], "sites_fractional": [["O", 0.0784, 0.9799, 0.5536], ["O", 0.9436, 0.4151, 0.1845], ["O", 0.6986, 0.6593, 0.6394], ["Sc", 0.1865, 0.9174, 0.4513], ["P", 0.9462, 0.9634, 0.0382], ["O", 0.9833, 0.6633, 0.5965], ["O", 0.7606, 0.175, 0.4021], ["P", 0.7382, 0.5926, 0.1592], ["P", 0.7535, 0.453, 0.455], ["O", 0.7469, 0.3742, 0.5577], ["P", 0.0789, 0.7184, 0.5586], ["O", 0.5375, 0.0316, 0.6623], ["O", 0.8256, 0.657, 0.1141], ["P", 0.8032, 0.9576, 0.5672], ["P", 0.4875, 0.0568, 0.9014], ["P", 0.59, 0.6087, 0.6521], ["Sc", 0.9691, 0.708, 0.1323], ["O", 0.4301, 0.8704, 0.6831], ["P", 0.2843, 0.6834, 0.4961], ["O", 0.0353, 0.0172, 0.0953], ["O", 0.5643, 0.1321, 0.8542], ["O", 0.2672, 0.7832, 0.4313], ["Sc", 0.8037, 0.3022, 0.8388], ["Sc", 0.1336, 0.1326, 0.0705], ["O", 0.1966, 0.1029, 0.4189], ["O", 0.4845, 0.2167, 0.2414], ["O", 0.3814, 0.073, 0.8406], ["P", 0.3113, 0.3707, 0.5675], ["O", 0.5292, 0.6384, 0.7454], ["O", 0.05, 0.7921, 0.4583], ["O", 0.4873, 0.4053, 0.3046], ["O", 0.2949, 0.2523, 0.5723], ["O", 0.6477, 0.7904, 0.3039], ["O", 0.618, 0.4808, 0.6644], ["O", 0.5276, 0.6335, 0.3175], ["Sc", 0.869, 0.0634, 0.3652], ["Sc", 0.603, 0.9307, 0.3765], ["O", 0.8449, 0.3119, 0.9981], ["O", 0.1308, 0.7921, 0.6334], ["O", 0.8447, 0.8522, 0.598], ["O", 0.753, 0.0122, 0.6603], ["P", 0.6223, 0.8695, 0.8463], ["O", 0.8355, 0.1777, 0.1928], ["O", 0.7165, 0.9412, 0.8632], ["O", 0.9349, 0.9147, 0.3605], ["O", 0.0272, 0.2311, 0.0216], ["O", 0.621, 0.7705, 0.9024], ["Sc", 0.485, 0.5185, 0.4258], ["O", 0.6668, 0.3043, 0.728], ["O", 0.7681, 0.0057, 0.254], ["O", 0.5198, 0.9395, 0.8784], ["O", 0.6479, 0.1855, 0.562], ["O", 0.805, 0.3932, 0.3665], ["O", 0.5576, 0.884, 0.5308], ["O", 0.6301, 0.6573, 0.1469], ["P", 0.0402, 0.453, 0.1233], ["P", 0.6488, 0.1751, 0.4448], ["O", 0.0093, 0.4249, 0.9997], ["P", 0.953, 0.8001, 0.3733], ["O", 0.3196, 0.7102, 0.6053], ["O", 0.1401, 0.4026, 0.1486], ["Sc", 0.2805, 0.8543, 0.6753], ["O", 0.5883, 0.2748, 0.4028], ["O", 0.2751, 0.9713, 0.571], ["O", 0.9976, 0.7481, 0.2761], ["O", 0.5181, 0.9629, 0.2541], ["O", 0.1753, 0.1363, 0.2209], ["O", 0.8385, 0.0181, 0.072], ["O", 0.2145, 0.0815, 0.9437], ["O", 0.2472, 0.93, 0.8162], ["P", 0.1308, 0.0817, 0.3185], ["Sc", 0.8289, 0.6847, 0.5598], ["P", 0.5489, 0.3066, 0.2865], ["Sc", 0.8428, 0.0159, 0.8092], ["O", 0.4141, 0.3986, 0.5175], ["O", 0.8972, 0.0438, 0.5372], ["P", 0.6234, 0.681, 0.273], ["Sc", 0.6467, 0.1371, 0.7098], ["O", 0.9455, 0.8479, 0.0648], ["P", 0.0031, 0.0533, 0.6075], ["O", 0.9488, 0.9818, 0.9217], ["P", 0.5314, 0.9145, 0.6425], ["O", 0.9621, 0.307, 0.8495], ["O", 0.0417, 0.5743, 0.1162], ["O", 0.3397, 0.5971, 0.4397], ["P", 0.2576, 0.0465, 0.8375], ["O", 0.6489, 0.3172, 0.2223], ["O", 0.6143, 0.8599, 0.7211], ["P", 0.9628, 0.3156, 0.9684], ["O", 0.219, 0.1116, 0.7463], ["O", 0.4656, 0.0679, 0.0167], ["O", 0.8625, 0.7386, 0.4162], ["O", 0.1428, 0.9616, 0.3067], ["O", 0.6421, 0.4829, 0.4339], ["O", 0.1608, 0.6393, 0.5124], ["O", 0.016, 0.1142, 0.3358], ["Sc", 0.2111, 0.1168, 0.5842], ["O", 0.9687, 0.0173, 0.7141], ["O", 0.8003, 0.4344, 0.7394], ["O", 0.7495, 0.9624, 0.4619], ["P", 0.7745, 0.0799, 0.1603], ["Sc", 0.5207, 0.0808, 0.1679], ["P", 0.7085, 0.4021, 0.6718], ["O", 0.0504, 0.1612, 0.6018], ["O", 0.6689, 0.1012, 0.1124], ["O", 0.7379, 0.4803, 0.1308], ["O", 0.7303, 0.6112, 0.2844], ["O", 0.5297, 0.6105, 0.55], ["O", 0.7837, 0.1554, 0.8042], ["O", 0.5852, 0.0836, 0.4051], ["O", 0.8209, 0.5418, 0.495], ["Sc", 0.8034, 0.3448, 0.2121]]}, "structure_after_r2scan": {"lattice_angstrom": [[13.235, 0.277, 0.458], [0.277, 12.469, -0.352], [0.458, -0.352, 12.493]], "sites_fractional": [["O", 0.0529, 0.9693, 0.5461], ["O", 0.9536, 0.3858, 0.1852], ["O", 0.7003, 0.6729, 0.634], ["Sc", 0.1803, 0.9268, 0.4502], ["P", 0.9599, 0.9427, 0.0352], ["O", 0.9924, 0.6676, 0.5893], ["O", 0.758, 0.1794, 0.4137], ["P", 0.7671, 0.5864, 0.1624], ["P", 0.7564, 0.456, 0.4632], ["O", 0.7434, 0.385, 0.5732], ["P", 0.0853, 0.7225, 0.5507], ["O", 0.5292, 0.0504, 0.6529], ["O", 0.8568, 0.6454, 0.1195], ["P", 0.7993, 0.9645, 0.5737], ["P", 0.4765, 0.0487, 0.9036], ["P", 0.5987, 0.6272, 0.6542], ["Sc", 0.0001, 0.6844, 0.1152], ["O", 0.4172, 0.894, 0.6704], ["P", 0.2897, 0.6866, 0.5003], ["O", 0.0405, 0.0137, 0.0734], ["O", 0.5559, 0.1198, 0.8606], ["O", 0.2761, 0.7921, 0.4448], ["Sc", 0.7743, 0.3094, 0.859], ["Sc", 0.1185, 0.1575, 0.0752], ["O", 0.1768, 0.1106, 0.4259], ["O", 0.5018, 0.2179, 0.242], ["O", 0.38, 0.0678, 0.8437], ["P", 0.3185, 0.3888, 0.5758], ["O", 0.5396, 0.6887, 0.7619], ["O", 0.0622, 0.7851, 0.4434], ["O", 0.5052, 0.4168, 0.3005], ["O", 0.2911, 0.2714, 0.5676], ["O", 0.6715, 0.7906, 0.3171], ["O", 0.614, 0.5062, 0.6908], ["O", 0.5504, 0.6382, 0.3256], ["Sc", 0.8647, 0.0616, 0.3712], ["Sc", 0.6149, 0.9436, 0.364], ["O", 0.8337, 0.2988, 0.0111], ["O", 0.1267, 0.803, 0.6272], ["O", 0.8429, 0.8571, 0.602], ["O", 0.7411, 0.0202, 0.6727], ["P", 0.6107, 0.8665, 0.8096], ["O", 0.8398, 0.1534, 0.1941], ["O", 0.7054, 0.9063, 0.8512], ["O", 0.9366, 0.9085, 0.357], ["O", 0.0051, 0.2002, 0.984], ["O", 0.6098, 0.7411, 0.8323], ["Sc", 0.4964, 0.5244, 0.4323], ["O", 0.6527, 0.3224, 0.746], ["O", 0.7488, 0.005, 0.2727], ["O", 0.513, 0.923, 0.8701], ["O", 0.6343, 0.2099, 0.5717], ["O", 0.7989, 0.3852, 0.368], ["O", 0.5395, 0.8974, 0.5061], ["O", 0.6642, 0.6578, 0.151], ["P", 0.0401, 0.4132, 0.1059], ["P", 0.646, 0.188, 0.4516], ["O", 0.9938, 0.4031, 0.9881], ["P", 0.9686, 0.7935, 0.3639], ["O", 0.3133, 0.7089, 0.6156], ["O", 0.127, 0.3306, 0.1012], ["Sc", 0.2698, 0.8673, 0.6689], ["O", 0.5963, 0.2906, 0.4024], ["O", 0.2505, 0.9895, 0.5761], ["O", 0.0169, 0.7408, 0.2588], ["O", 0.5356, 0.9619, 0.2421], ["O", 0.1565, 0.1441, 0.2267], ["O", 0.8605, 0.961, 0.1175], ["O", 0.2189, 0.1072, 0.954], ["O", 0.2356, 0.9488, 0.8148], ["P", 0.1168, 0.0868, 0.3243], ["Sc", 0.8443, 0.6878, 0.557], ["P", 0.563, 0.3097, 0.2833], ["Sc", 0.8243, 0.0167, 0.8209], ["O", 0.4227, 0.4061, 0.5241], ["O", 0.8856, 0.0537, 0.5466], ["P", 0.6462, 0.6807, 0.282], ["Sc", 0.6347, 0.1497, 0.7144], ["O", 0.9894, 0.8228, 0.04], ["P", 0.9902, 0.054, 0.6125], ["O", 0.9185, 0.9676, 0.9288], ["P", 0.5135, 0.9346, 0.6208], ["O", 0.9253, 0.2993, 0.8361], ["O", 0.0644, 0.5322, 0.113], ["O", 0.3549, 0.6013, 0.4368], ["P", 0.2564, 0.0657, 0.8416], ["O", 0.6612, 0.3097, 0.2117], ["O", 0.6016, 0.8704, 0.688], ["P", 0.9428, 0.2951, 0.9544], ["O", 0.2305, 0.1392, 0.7545], ["O", 0.4577, 0.0537, 0.023], ["O", 0.8864, 0.7261, 0.4105], ["O", 0.1366, 0.964, 0.3062], ["O", 0.65, 0.5005, 0.456], ["O", 0.1733, 0.6391, 0.5067], ["O", 0.0035, 0.1179, 0.3497], ["Sc", 0.2008, 0.1424, 0.591], ["O", 0.949, 0.0242, 0.7223], ["O", 0.7826, 0.449, 0.763], ["O", 0.7477, 0.9652, 0.4712], ["P", 0.7815, 0.053, 0.1664], ["Sc", 0.5403, 0.0766, 0.1569], ["P", 0.7015, 0.4165, 0.6909], ["O", 0.0415, 0.1598, 0.6151], ["O", 0.6938, 0.0701, 0.0972], ["O", 0.7642, 0.4721, 0.1261], ["O", 0.748, 0.6035, 0.2907], ["O", 0.5195, 0.6275, 0.5768], ["O", 0.7548, 0.1593, 0.8248], ["O", 0.5846, 0.0973, 0.4129], ["O", 0.8299, 0.5382, 0.499], ["Sc", 0.8105, 0.3281, 0.2046]]}, "run_times": ["r²SCAN and HSE06 on the channel's crystal in our DFT code (4 atoms): 11 s on 16 vCPUs (Intel Xeon).", "melt, quench and vibrations of the glass with PET-MAD, 6 runs (112 atoms): 1,567 to 2,233 s each on 4 vCPUs (AMD EPYC, Intel Xeon).", "r²SCAN relaxation of the glass in our DFT code, 6 runs (112 atoms): 344 to 1,344 s each on 16 vCPUs (Intel Xeon).", "levels of the glass in our DFT code, once with HSE06 and twice with dielectric-dependent PBE0, 6 runs (112 atoms): 433 to 582 s each on 16 vCPUs (Intel Xeon).", "melt and quench of the insulator on the channel with PET-MAD, 10 runs (295 atoms): 1,444 to 1,833 s each on 16 vCPUs (AMD EPYC).", "r²SCAN relaxation of the stack in our DFT code, 10 runs (385 atoms): 438 to 1,100 s each on 16 vCPUs (Intel Xeon)."]}